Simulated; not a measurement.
{"formula": "CsTi3Bi5", "space_group": "P6/mmm", "property": "the elastic constants, and the bulk, shear and Young's moduli", "method": {"name": "small strains, starting from the crystal as relaxed in MS2", "program": "VASP 6.6.1", "run_in": "MS2", "as_run": ["VASP strained the relaxed crystal, in MS2."], "by_quantity": ["bulk modulus: MS2, Hill's mean"], "in_general": "The cell is strained slightly along each independent direction, its atoms are relaxed, and the elastic constants are read from the stresses, in the ground state's own method and magnetic order. The moduli are Hill's means for a dense polycrystal at 0 K. They say how a perfect crystal gives at first, and nothing of when it yields or breaks. Our DFT code, VASP or ABINIT gives the forces and stresses, and our own scripts fit the constants to them. Outside our DFT code they also relax the atoms, and they correct VASP's stress for its cutoff."}, "notes": ["VASP strained the relaxed crystal, in MS2."], "caution": "Some of these results are doubtful; see the notes after them.", "structure": {"cell": {"a": 5.757, "c": 9.623}, "sites": [["Cs", "1a", 0, 0, 0], ["Ti", "3g", 0.5, 0, 0.5], ["Bi", "1b", 0, 0, 0.5], ["Bi", "4h", "1/3", "2/3", 0.2482]], "relaxed_in": "MS2", "starting_structure": "a calculated one from the Open Quantum Materials Database"}, "values": {"bulk_modulus_in_GPa": 26, "shear_modulus_in_GPa": 16, "Young's_modulus_in_GPa": 40}, "notes_on_the_results": {"notes": ["Elastic constants in GPa (atoms relaxed under strains of about 2%, x along a and y in the plane of a and b): C₁₁ = 90.8, C₁₂ = 35.3, C₁₃ = 10.9, C₃₃ = 17.4, C₄₄ = 10.2.", "A polycrystal, by Hill's mean: bulk modulus 25.8 GPa, shear modulus 16.2 GPa, Young's modulus 40.2 GPa, Poisson's ratio 0.24. The crystal is so anisotropic that the mean is only a rough guide, since Reuss's and Voigt's bounds put the bulk modulus between 16.7 and 34.8 GPa and the shear modulus between 13.3 and 19.1 GPa.", "A strain moves atoms by up to 0.06 Å, so a constant may depend on the strain's size."]}, "run_times": {"this_calculation": ["The learned potential PET-OMat, finite-difference Hessian to precondition DFT's relaxation, 5 runs (9 atoms): 7 to 11 s each on 4 vCPUs, summing to 42 s.", "VASP, MS2 relaxation in a fixed cell for the elastic constants, 3 runs (9 atoms, 600 k-points): from 8.3 min (2 steps) to 20 min (4 steps) on 16 vCPUs, summing to 43 min.", "VASP, MS2 relaxation in a fixed cell for the elastic constants, 2 runs (9 atoms, 600 k-points): 39 min (3 steps) and 56 min (4 steps) on 32 vCPUs (AMD EPYC).", "VASP, MS2 single point for the elastic constants (9 atoms, 600 k-points): 5.6 min on 16 vCPUs (AMD EPYC).", "Together these used 64 vCPU-hours."]}}